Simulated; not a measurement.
{"formula": "C14H17NO3S", "space_group": "P2_1", "property": "relaxed structure and formation energy", "method": {"name": "r²SCAN+rVV10", "program": "dft", "known_error": "On molecular and organic crystals with hydrogen in our tests, none with a Hubbard U, it put 14 formation energies 0.1 eV per atom below their measured enthalpies, and made volumes 5% too small, on average. Its competing phases and elements may have used any of our builds. Put on one zero, their energies agreed within 0.13 meV per atom in nine of ten, but about one magnetic run in fifty ended in another state."}, "notes": ["The hull is built from a list of measured and predicted phases of these elements, in the same method. Most of those were relaxed by a learned potential and then loosely by DFT, which in a few left the potential's cell as it was.", "The formation energy leaves out zero-point energy, which matters with so much hydrogen, and in our tests those of compounds rich in N–H bonds lay 0.06 to 0.19 eV per atom below their measured enthalpies.", "The cohesive energy is relative to free atoms, and not to free molecules.", "An organic compound can lie far above the hull and still keep, since its bonds change only over high barriers.", "The groups are judged by their atoms' distances, and leave out bonds to metals.", "A label such as C1 counts that element's sites, in the structure's order.", "The formation energy is relative to graphite, H₂ molecules, O₂ molecules, N₂ molecules and orthorhombic S₈.", "Our list of phases has no other structure of this formula, so none was compared.", "In a crystal of molecules, the gap in r²SCAN+rVV10 was typically 35 to 45% narrower than by G₀W₀ in our tests."], "values": {"formation_energy_eV_per_atom": -0.246, "energy_above_hull_meV_per_atom": 142, "cohesive_energy_eV_per_atom": 4.8, "band_gap_eV": 4.44, "gap_is_direct": true, "least_direct_gap_eV": 4.44, "density_g_per_cm3": 1.46, "volume_Å3_per_atom": 8.86, "magnetic_order": "none", "covalent_groups_of_non_metals_per_formula_unit": {"C7H7O3S": 1, "C7H10N": 1}, "dimensions_of_bonding": 0, "is_polar": true, "nearest_neighbours_Å": {"H–N": 1.03, "C–H": 1.08, "C–C": 1.38, "O–S": 1.45}, "neighbours": {"C1": "2 C at 1.39 Å (121° apart) and 1 S at 1.77 Å", "C2, C4, C5, C8, C9, C10, C13 and C14": "1 H at 1.08 to 1.09 Å and 2 C at 1.38 to 1.40 Å (C–C–C 119 to 121°)", "C3 and C11": "3 C at 1.39 to 1.50 Å", "C6 and C7": "3 H at 1.09 Å and 1 C at 1.50 Å", "C12": "2 C at 1.38 and 1.39 Å and 1 N at 1.46 Å", "H1, H2, H4, H5, H6, H7, H8, H10, H11, H12, H13, H15, H16 and H17": "1 C at 1.08 to 1.09 Å", "H3, H9 and H14": "1 N at 1.03 to 1.04 Å, facing 1 O at 1.78 to 1.97 Å (N–H···O 143 to 167°)", "O1, O2 and O3": "1 S at 1.45 to 1.48 Å", "N": "3 H (2 at 1.03 and 1 at 1.04 Å) and 1 C at 1.46 Å", "S": "3 O (1 at 1.45, 1 at 1.46 and 1 at 1.48 Å) and 1 C at 1.77 Å"}, "lowest_mixture_of_other_formulas": [{"formula": "C", "share_of_atoms": 0.34}, {"formula": "H2O", "space_group": "R-3", "share_of_atoms": 0.25, "formation_energy_eV_per_atom": -1.067, "structure_is_from": "the Materials Project"}, {"formula": "CH4", "space_group": "I-43m", "share_of_atoms": 0.243, "formation_energy_eV_per_atom": -0.258, "structure_is_from": "the Materials Project"}, {"formula": "(NH4)2S", "space_group": "Fm-3m", "share_of_atoms": 0.115, "formation_energy_eV_per_atom": -0.377, "structure_is_from": "OQMD"}, {"formula": "(NH4)2S5", "space_group": "P2_1/c", "share_of_atoms": 0.052, "formation_energy_eV_per_atom": -0.3, "structure_is_from": "the Materials Project"}], "energy_above_that_mixture_meV_per_atom": 142}, "structure": {"cell": {"a": 5.592, "b": 8.842, "c": 13.007, "beta": 97.5}, "sites": [["C", "2a", 0.0373, 0, 0.227], ["C", "2a", 0.1053, 0.1832, 0.0976], ["C", "2a", 0.1273, 0.66, 0.9538], ["C", "2a", 0.1954, 0.4756, 0.8223], ["C", "2a", 0.1883, 0.1038, 0.1872], ["C", "2a", 0.215, 0.7468, 0.0503], ["C", "2a", 0.2247, 0.0016, 0.8192], ["C", "2a", 0.275, 0.555, 0.9125], ["C", "2a", 0.273, 0.8092, 0.68], ["C", "2a", 0.3226, 0.4583, 0.3721], ["C", "2a", 0.35, 0.9419, 0.7326], ["C", "2a", 0.4013, 0.3252, 0.4214], ["C", "2a", 0.396, 0.75, 0.603], ["C", "2a", 0.4481, 0.5161, 0.2955], ["H", "2a", 0.0379, 0.9633, 0.8124], ["H", "2a", 0.1156, 0.7505, 0.7003], ["H", "2a", 0.1268, 0.334, 0.5132], ["H", "2a", 0.1369, 0.7028, 0.117], ["H", "2a", 0.1611, 0.8654, 0.0425], ["H", "2a", 0.1652, 0.5173, 0.3922], ["H", "2a", 0.2222, 0.2656, 0.0672], ["H", "2a", 0.2262, 0.1249, 0.82], ["H", "2a", 0.2078, 0.1566, 0.4854], ["H", "2a", 0.3136, 0.397, 0.7894], ["H", "2a", 0.3153, 0.9614, 0.8939], ["H", "2a", 0.3693, 0.1218, 0.2261], ["H", "2a", 0.3359, 0.6457, 0.564], ["H", "2a", 0.3824, 0.2692, 0.5726], ["H", "2a", 0.4109, 0.7409, 0.0683], ["H", "2a", 0.3873, 0.6212, 0.258], ["H", "2a", 0.457, 0.5368, 0.9507], ["O", "2a", 0.0166, 0.7545, 0.3343], ["O", "2a", 0.0698, 0.9898, 0.4293], ["O", "2a", 0.4022, 0.8897, 0.3446], ["N", "2a", 0.271, 0.2657, 0.5026], ["S", "2a", 0.1405, 0.8995, 0.3419]], "relaxed_in": "r²SCAN+rVV10", "before_relaxation": {"source": "a measured one from the Crystallography Open Database", "space_group": "P2_1", "cell": {"a": 5.689, "b": 8.964, "c": 13.246, "beta": 97.11}, "sites": [["C", "2a", 0.0409, 0, 0.231], ["C", "2a", 0.1038, 0.1767, 0.1012], ["C", "2a", 0.1232, 0.6534, 0.9476], ["C", "2a", 0.1868, 0.4744, 0.8172], ["C", "2a", 0.1883, 0.1021, 0.1897], ["C", "2a", 0.2122, 0.7363, 0.0437], ["C", "2a", 0.226, 0.007, 0.8154], ["C", "2a", 0.2666, 0.5498, 0.9057], ["C", "2a", 0.2829, 0.8152, 0.6817], ["C", "2a", 0.3267, 0.4625, 0.3728], ["C", "2a", 0.355, 0.9459, 0.7316], ["C", "2a", 0.4019, 0.3326, 0.4207], ["C", "2a", 0.4019, 0.7572, 0.6054], ["C", "2a", 0.45, 0.5199, 0.2977], ["H", "2a", 0.0708, 0.9588, 0.8129], ["H", "2a", 0.1484, 0.764, 0.7001], ["H", "2a", 0.1528, 0.3328, 0.5111], ["H", "2a", 0.1532, 0.6877, 0.1019], ["H", "2a", 0.1556, 0.8396, 0.0385], ["H", "2a", 0.1911, 0.5129, 0.3909], ["H", "2a", 0.2042, 0.2459, 0.073], ["H", "2a", 0.2047, 0.1149, 0.8065], ["H", "2a", 0.2213, 0.1793, 0.4841], ["H", "2a", 0.2873, 0.405, 0.7893], ["H", "2a", 0.3188, 0.9871, 0.8814], ["H", "2a", 0.3443, 0.12, 0.2219], ["H", "2a", 0.35, 0.6674, 0.5717], ["H", "2a", 0.3776, 0.2667, 0.5605], ["H", "2a", 0.3858, 0.7355, 0.0532], ["H", "2a", 0.4003, 0.6113, 0.2657], ["H", "2a", 0.4217, 0.5309, 0.9386], ["O", "2a", 0.022, 0.7634, 0.3422], ["O", "2a", 0.0737, 0.9998, 0.4286], ["O", "2a", 0.3979, 0.8953, 0.3478], ["N", "2a", 0.2765, 0.2721, 0.5018], ["S", "2a", 0.1429, 0.9061, 0.3459]]}}, "measured": ["Measured at 120 K: a = 5.689 Å, b = 8.964 Å, c = 13.246 Å and β = 97.11° (Crystal Structure Report Archive 569, 2008; COD 1519985). The relaxed volume is 4.9% smaller. In the measured cell, the relaxed fractional coordinates put every atom but H within 0.15 Å of its measured place, and every H within 0.28 Å. A measured place of H is often rough, above all where it was found with X-rays, which hardly see H and put it too near the atom that it is bonded to."], "notes_on_the_results": {"notes": ["DFT reaches this structure both by itself and after a learned potential has taken the relaxation's first steps. No distortion of lower symmetry was looked for, except any that an order of spins or orbitals brings, so the crystal may be unstable against one.", "The strongest bonds, judged by their lengths, form separate C₇H₇O₃S and C₇H₁₀N groups, and the shortest contact between those is H–O at 1.78 Å. Between atoms other than H it is O–N at 2.75 Å.", "No moments survive from a start with parallel spins.", "The band gap is direct, at the zone-boundary point k = (0.5, 0, 0). The valence bands are as high at the zone-boundary point k = (0.5, 0, −0.5), to within 0.01 eV. Here k is in the reciprocal axes of the conventional cell."]}, "run_times": {"relaxation_and_ground_state": ["The learned potential PET-MAD, first guess at the structure, which DFT may not use (72 atoms): 49 s on 4 vCPUs (Intel Xeon).", "r²SCAN+rVV10 single point, 2 runs (72 atoms, 16 k-points, spin-polarised): 22 s each on 16 vCPUs (AMD EPYC).", "r²SCAN+rVV10 relaxation, 3 runs (72 atoms): from 26 s (12 k-points, 9 steps) to 64 s (16 k-points, 13 steps) on 16 vCPUs (AMD EPYC), summing to 2.1 min.", "r²SCAN+rVV10 single point with band energies, 2 runs (72 atoms, 16 k-points): 30 s (bands at 26 k-points) and 40 s (bands at 53 k-points) on 16 vCPUs (AMD EPYC).", "Together these used 67 vCPU-minutes."]}}